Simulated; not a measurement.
{"formula": "LaAuZnAl2", "space_group": "I-4m2", "property": "plasma frequency and Fermi velocity", "method": {"name": "r²SCAN", "program": "The DFT code and BoltzTraP2 26.3.1", "known_error": "In our tests on 28 metals, its plasma frequencies missed the measured ones by 13% in the median and were mostly too high, most of all in the magnets Fe and FeSn, at 1.7 and 2.6 times the measured."}, "notes": ["BoltzTraP2 interpolated the bands from 180 irreducible k-points. The sums over the Fermi surface are at 300 K, without spin–orbit coupling. The plasma frequency is Drude's, unscreened. All electrons are taken to have one mean free path λ, which isn't calculated. Correlations that make electrons heavier are left out."], "structure": {"cell": {"a": 4.414, "c": 10.557}, "sites": [["La", "2a", 0, 0, 0], ["Au", "2c", 0, 0.5, 0.25], ["Zn", "2d", 0, 0.5, 0.75], ["Al", "4e", 0, 0, 0.3767]], "relaxed_in": "r²SCAN", "starting_structure": "a calculated one from the Alexandria database"}, "values": {"plasma_frequency_eV": 5.39, "rms_fermi_velocity_1e5_m_per_s": 8.01, "resistivity_times_mean_free_path_1e-16_ohm_m2": 14.0, "lowest_plasma_frequency_eV": 5.24, "highest_plasma_frequency_eV": 5.68, "resistivity_times_mean_free_path_along_best_axis_1e-16_ohm_m2": 12.2, "resistivity_times_mean_free_path_along_worst_axis_1e-16_ohm_m2": 15.1}, "ground_state": {"method": "r²SCAN", "program": "dft", "energy_above_hull_meV_per_atom": 64, "magnetic_order": "none"}, "notes_on_the_results": {"notes": ["The plasma frequency is 5.24 eV in the ab plane and 5.68 along c, with a root mean square of 5.39. On their own k-mesh, these sums have 0.36 states per eV and atom at the Fermi level.", "The resistivity times λ is 15.1 × 10⁻¹⁶ Ω m² in the ab plane and 12.2 along c, with a harmonic mean of 14.0."]}, "run_times": {"this_property": ["r²SCAN single point with band energies, 3 runs (5 atoms, 512 k-points): from 14 s (bands at 89 k-points) to 26 s (bands at 320 k-points) on 4 vCPUs (AMD EPYC), summing to 56 s.", "BoltzTraP2, band interpolation and Boltzmann transport, 2 runs (5 atoms, 3 bands): 6 s (89 irreducible k-points) and 6 s (180 irreducible k-points) on 4 vCPUs (AMD EPYC).", "Together these used 4.5 vCPU-minutes."]}}